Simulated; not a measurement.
{"formula": "Sr3Ir3Zn", "space_group": "Cmcm", "property": "electric field gradients and quadrupole couplings", "method": {"name": "r²SCAN", "program": "dft", "known_error": "These runs use the DFT code's usual PAW data, as the ground state did."}, "notes": ["The gradients are for atoms at rest. Vzz is the tensor's principal value of largest size. A coupling is the size of eQVzz/h, for the isotope's tabulated quadrupole moment Q (Stone, IAEA, INDC(NDS)-0833, 2021). A site's number counts its element's sites in the structure's order.", "Spin–orbit coupling is left out, which can move the gradients at and beside Ir. In our tests it moved some heavy elements' by next to nothing, and Bi's in Bi₂Se₃ by over half.", "The gradients are those of the magnetic state, whose order, uneven filling of the orbitals or slight distortion can give a site a gradient or an asymmetry that the structure's symmetry forbids. Where it makes a site's atoms differ, the largest is given. An NQR line leaves out the hyperfine field of that order, which would split it."], "caution": "Some of these results are doubtful; see the notes after them.", "structure": {"cell": {"a": 4.512, "b": 11.048, "c": 13.52}, "sites": [["Sr", "4c", 0, 0.0233, 0.25], ["Sr", "8f", 0, 0.2682, 0.6066], ["Ir", "4c", 0, 0.3406, 0.25], ["Ir", "8f", 0, 0.4419, 0.0856], ["Zn", "4a", 0, 0, 0]], "relaxed_in": "r²SCAN", "starting_structure": "a calculated one from the Alexandria database"}, "values": {"sites": {"Sr1": {"Vzz_1e21_V_per_m2": -2.48, "asymmetry": 0.84, "isotope": "87Sr", "quadrupole_coupling_size_MHz": 18.3, "highest_NQR_line_MHz": 2.86}, "Sr2": {"Vzz_1e21_V_per_m2": -8.01, "asymmetry": 0.98, "isotope": "87Sr", "quadrupole_coupling_size_MHz": 59.1, "highest_NQR_line_MHz": 9.04}, "Ir1": {"Vzz_1e21_V_per_m2": -17.7, "asymmetry": 0.23, "Vzz_axis": "along b", "isotope": "191Ir", "quadrupole_coupling_size_MHz": 349, "highest_NQR_line_MHz": 176}, "Ir2": {"Vzz_1e21_V_per_m2": -21.0, "asymmetry": 0.57, "Vzz_axis": "towards a neighbouring Ir", "isotope": "191Ir", "quadrupole_coupling_size_MHz": 414, "highest_NQR_line_MHz": 218}, "Zn": {"Vzz_1e21_V_per_m2": -9.93, "asymmetry": 0.76, "isotope": "67Zn", "quadrupole_coupling_size_MHz": 29.3, "highest_NQR_line_MHz": 8.06}}}, "ground_state": {"method": "r²SCAN", "program": "dft", "energy_above_hull_meV_per_atom": 0, "magnetic_order": "ferromagnetic", "kind_of_order_is_decided_in_this_method": false}, "notes_on_the_results": {"notes": ["By Löwdin's projections in the DFT code, Ir1's d orbitals hold 8.07 electrons, and dxy + dx²−y² − (dxz + dyz)/2 − dz² is −0.23, with z along the axis of Vzz; Ir2's d orbitals hold 8.16 electrons, and dxy + dx²−y² − (dxz + dyz)/2 − dz² is +0.41, with z along the axis of Vzz. These counts move charge from anions to cations, so they compare only between sites with like neighbours, and to about 0.03 electron. A positive imbalance makes Vzz more positive, but uneven p orbitals, which aren't counted, often outweigh it.", "The gradient at Ir1 and Ir2 is less sure than the known error says.", "At Sr1, Sr2 and Zn, a coarser mesh of k-points may change the gradient by up to a quarter, or by 0.04 × 10²¹ V/m² where it is small.", "Where the asymmetry is near 1, Vzz's sign and axis say little.", "The remaining notes are on the crystal's structure and ground state.", "The magnetic order is undecided, since the lowest states are too close to rank with confidence. DFT often gives a metal weak moments that the real one lacks, so this one's may not be real.", "The moments vanish in a run with spin–orbit coupling, so the magnetic order that is given may exist only without it."]}, "run_times": {"this_property": ["r²SCAN single point with electric field gradients (14 atoms, 640 k-points, spin-polarised): 1.8 min on 16 vCPUs (Intel Xeon).", "r²SCAN single point with electric field gradients on a coarser k-mesh as a check (14 atoms, 288 k-points, spin-polarised): 2.3 min on 16 vCPUs (Intel Xeon).", "r²SCAN single point (14 atoms, 288 k-points, spin-polarised): 89 s on 16 vCPUs (AMD EPYC).", "Together these used 89 vCPU-minutes."]}}